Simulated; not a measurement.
{"fragment": "CHC", "formula": "C2H", "covered_by": "Si*, 18 in the cell, or 11.7 a nm²", "face": "NbSi₂(10-12)", "about": "Part of a network of reactions for the thermal atomic layer deposition of NbSi2 on itself. The slab was cut from the crystal at rev-vdW-DF2's lattice (a = 4.810, c = 6.607 Å), and is 7.6 Å thick, with its lowest 52% of atoms held and Si outermost. In rev-vdW-DF2 it had the lowest surface energy, by only 1 to 3%, of 24 endings of 6 low-index faces that aren't polar, each in its smallest cell, at chemical potentials midway between those of the film's equilibria with its two neighbouring solids. In rev-vdW-DF2's tests of this slab with Cl, CO and an adatom, a finer k-mesh than the energies' moved an energy of adsorption by up to 0.006 eV (0.5%), a wider cell (where the site was the same) by 0.01 eV (1.0%), and more held layers by 0.03 eV (2.5%), where the percentages are of those energies' mean size.", "method": "Plane-wave PAW DFT in our DFT code. rev-vdW-DF2 made the structures and vibrations, from starts that learned potentials proposed, and r²SCAN+rVV10, optB88-vdW and RPBE are single points on those structures. optB88-vdW is close kin to rev-vdW-DF2, so their agreement shows little. RPBE has no dispersion, so it binds large fragments too weakly, to the slab and to each other. A star marks what is adsorbed. Energies are electronic, with no zero-point energy unless they say so. PET-MAD ran with D3 dispersion. The slab is Nb27Si60, with its lowest 45 atoms held, in a cell of 1.53 nm² by 25 Å, with a dipole correction. Its k-mesh is 2×2 shifted for structures and 3×3 shifted for energies, which are extrapolated from a Gaussian smearing of 0.2 eV. Each energy had a search for lower electronic states. rev-vdW-DF2's also tested for a magnet, and the other methods have spin only where it found one. In a bond or a structure the slab's atoms are marked (s) and the layer's (l), and z is from the slab's highest atom under the layer alone. Atoms count as bonded within 1.22 times the sum of their covalent radii plus 0.1 Å, and hollows of different stacking aren't told apart. Wavenumbers are with the slab held still, so by the reduced mass the stretch of a bond to one of its atoms is too low, by up to about half where that atom is much the lighter. The layer is held still too, so the stretch of a heavy atom's bond to one of its light atoms can be several times too low. The layer serves as the surface. Its atoms stay near their places in the lowest arrangement found in which all touch the slab, and none of the slab's moves by over about 1.8 Å. Each energy is taken against that layer alone. Whatever the equation names is added to the whole layer. Whether such a layer would form, or last at a process's temperature, isn't tested here.", "the_layer_alone_in_rev-vdW-DF2": {"copies_by_their_bonds": {"Si to 1 Nb and 1 Si": 6, "Si to 1 Nb and 2 Si": 3, "Si to 1 Si": 2, "Si to 2 Nb and 2 Si": 1, "Si to 1 Nb and 3 Si": 1, "Si to 3 Si": 1, "Si to 2 Nb and 1 Si": 1, "Si to 2 Nb and 3 Si": 1, "Si to 1 Nb and 4 Si": 1, "Si to 2 Si": 1}, "contacts_of_bonding_length_between_copies": {"Si–Si": 20}, "it_rebuilds_the_face": "It moves atoms of the slab by up to about 0.9 Å."}, "known_errors": ["Against 9 binding energies of H, O and small molecules on Ru, Rh and Ir, derived from measurements, the mean absolute error was 0.33 eV (29% of the mean size) in rev-vdW-DF2, 0.49 (43%) in r²SCAN+rVV10, 0.33 (29%) in optB88-vdW and 0.29 (25%) in RPBE. In rev-vdW-DF2, all of them were too strong. RPBE's error is mostly that of NH₃ and two alkanes, which it binds too weakly or not at all. In rev-vdW-DF2, 7 differences between them of over 0.2 eV (0.61 on average) were 25% off, and 100% had the right sign. So rev-vdW-DF2 missed our pass mark (0.2 eV and 25%, with differences under 50% off and 85% right in sign). Trends between faces are barely tested. No measured case had a halogen, a precursor or a large ligand, or was on Mo or a compound.", "That check is of clean faces. Among spectators only two values were checked, water's binding among O on Ru and CO's barrier to burning among O on Rh (with 0.44 of a layer, against the measured 0.5), and the mean absolute error was 0.18 eV (20% of the mean size) in rev-vdW-DF2, 0.33 (37%) in r²SCAN+rVV10, 0.18 (21%) in optB88-vdW and 0.27 (30%) in RPBE. These are too few for a pass.", "A lower arrangement may exist. A fragment that is no step's reactant has seldom had such a start.", "Of 161 random states and tops on covered faces, a search twice as long from another seed found one lower by over 0.1 eV for 29 (18%), by 1.12 eV at most, and only a higher one for 25. It found one for 1 of the 2 that had none.", "In 14 random cases with no spin in the narrower cells, VASP's r²SCAN+rVV10 gave the saddles' heights over their two ends within 0.008 eV of this program's on average (1.0% of their mean size), and 0.04 eV at worst."], "search": "The learned potential PET-MAD relaxed 40 starts, and then 16 changes to the lowest. Another learned potential relaxed the lowest again, with more starts. DFT relaxed 2 of the proposed structures.", "reaction": "2 CH4(g) → CHC* + 3.5 H2(g)", "its_energy_eV": {"covered": {"rev-vdW-DF2": 3.01, "r²SCAN+rVV10": 3.21, "optB88-vdW": 2.91, "RPBE": 3.78, "range": "0.87 eV, 27% of their mean size (0.30 eV without RPBE)", "signs": "agree"}, "clean": {"rev-vdW-DF2": 2.11, "r²SCAN+rVV10": 2.38, "optB88-vdW": 2.09, "RPBE": 2.78}}, "rise_from_the_clean_face_eV": {"rev-vdW-DF2": 0.9, "r²SCAN+rVV10": 0.83, "optB88-vdW": 0.82, "RPBE": 1.0, "range": "0.18 eV, 20% of their mean size (0.08 eV without RPBE)", "signs": "agree"}, "in_rev-vdW-DF2": {"bonded": "C to 3 Si; C to 2 Si", "bonded_on_the_clean_face": "C to 1 Nb and 2 Si; C to 1 Nb and 1 Si", "bonds_to_the_slab_Å": {"C1–Si(l)": [1.95, 1.96], "C1–Si(s)": [1.98], "C2–Si(l)": [1.93, 1.93]}, "own_bonds_Å": {"C1–C2": 1.55, "C2–H3": 1.11}, "bader_charge_e": -2.89, "bader_charges_e": {"C1": -1.74, "C2": -1.2, "H3": 0.04}, "work_function_eV": {"the_layer_alone": 4.7, "with_it": 4.59}, "wavenumbers_cm-1": "376 419 542 576 682 890 905 1053 2918", "structure_Å": "C1 0.00 0.00 1.47; C2 1.41 -0.51 1.85; H3 1.70 -0.24 2.88; Si(s) -0.12 0.24 -0.49; Si(l) -1.09 -1.60 1.71; Si(l) -0.19 1.94 1.34; Si(l) 1.11 -2.41 1.71; Si(l) 2.78 0.18 0.68"}, "doubts": ["Some of these results are doubtful; see the notes after them."], "notes_on_the_results": {"doubts": ["CHC* moves distant atoms of the slab or the layer by up to 0.56 Å, so its energy may include a change of the face itself."]}, "run_times": ["a search for a fragment's layers with the learned potential PET-MAD (120 atoms): 4,608 s on 16 vCPUs (AMD EPYC).", "anneals by molecular dynamics, and relaxations with a learned potential, and not DFT (105 atoms): 110 s on one shared H100.", "relaxations with a learned potential, and not DFT, 2 runs (105 to 108 atoms): 2 to 20 s each on one shared H100.", "rev-vdW-DF2 relaxation of a slab in our DFT code, 7 runs (105 to 108 atoms): 64 to 510 s each on 16 vCPUs (AMD EPYC, Intel Xeon).", "rev-vdW-DF2 single point on a slab in our DFT code, with a search for lower electronic states, 3 runs (105 to 108 atoms): 30 to 362 s each on 16 vCPUs (AMD EPYC, Intel Xeon).", "a search for a fragment's poses with the learned potential PET-MAD (108 atoms): 254 s on 16 vCPUs (Intel Xeon).", "r²SCAN+rVV10 single point on a slab in our DFT code, with a search for lower electronic states, 2 runs (105 to 108 atoms): 124 to 250 s each on 16 vCPUs (AMD EPYC, Intel Xeon).", "optB88-vdW single point on a slab in our DFT code, with a search for lower electronic states, 2 runs (105 to 108 atoms): 47 to 80 s each on 16 vCPUs (AMD EPYC, Intel Xeon).", "RPBE single point on a slab in our DFT code, with a search for lower electronic states, 2 runs (105 to 108 atoms): 38 to 74 s each on 16 vCPUs (AMD EPYC, Intel Xeon).", "rev-vdW-DF2 force constants of an adsorbate by finite differences in our DFT code (108 atoms): 438 s on 16 vCPUs (Intel Xeon)."]}